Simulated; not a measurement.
{"formula": "Sr3AlO4F", "space_group": "I4/mcm", "property": "Seebeck coefficient against doping and temperature", "of": {"carriers": "electrons"}, "method": {"name": "Boltzmann equation at a constant relaxation time, on r²SCAN's bands with spin–orbit coupling", "program": "The DFT code and BoltzTraP2 26.3.1"}, "notes": ["BoltzTraP2 interpolated the bands from 108 k-points that symmetry leaves distinct, and misses further points near the edges by about 1 meV.", "Each mass is that of one parabolic band with as many electrons and the same conductivity or Seebeck coefficient.", "The values without an axis are for grains of all orientations side by side.", "While one sign of carrier conducts, the coefficient depends on how the relaxation time changes with energy, and not on its length. The second set of values has scattering in proportion to the density of states, which in doped crystals missed measurements by more, nearly always falling short, and sometimes had the wrong sign.", "Doping only moves the Fermi level in the static crystal's bands, which is crude at 10²¹ per cm³. Phonon drag and polarons are left out, and whether the crystal can be so doped or so heated isn't calculated.", "The remaining notes are on the crystal's structure and ground state.", "The gap in r²SCAN is typically 20 to 30% too narrow, by our tests."], "caution": "Some of these results are doubtful; see the notes after them.", "structure": {"cell": {"a": 6.754, "c": 11.158}, "sites": [["Sr", "4a", 0, 0, 0.25], ["Sr", "8h", 0.1677, 0.6677, 0], ["Al", "4b", 0, 0.5, 0.25], ["O", "16l", 0.1426, 0.6426, 0.3517], ["F", "4c", 0, 0, 0]], "relaxed_in": "r²SCAN", "starting_structure": "a calculated one from the Materials Project"}, "values": {"net_doping_per_cm3": [1e+18, 1e+19, 1e+20, 1e+21], "seebeck_coefficient_microvolt_per_K": {"300 K": [-383, -194, -59, null], "600 K": [-473, -279, -111, -59], "900 K": [-533, -337, -161, -77]}, "seebeck_coefficient_with_scattering_by_density_of_states_microvolt_per_K": {"300 K": [-333, -152, -34, null], "600 K": [-422, -229, -69, 75], "900 K": [-474, -278, -100, 49]}, "seebeck_coefficient_by_axis_microvolt_per_K": {"a": {"300 K": [-383, -194, -59, null], "600 K": [-474, -279, -111, -41], "900 K": [-531, -335, -157, -57]}, "c": {"300 K": [-383, -194, -58, null], "600 K": [-473, -278, -112, -87], "900 K": [-537, -341, -169, -106]}}, "conductivity_over_relaxation_time_1e18_per_ohm_m_s": {"300 K": [0.065, 0.64, 6.0, null], "600 K": [0.062, 0.62, 5.7, 29], "900 K": [0.057, 0.56, 5.1, 26]}, "conductivity_over_relaxation_time_by_axis_1e18_per_ohm_m_s": {"a": {"300 K": [0.065, 0.64, 6.0, null], "600 K": [0.062, 0.62, 5.8, 26], "900 K": [0.056, 0.56, 5.1, 23]}, "c": {"300 K": [0.065, 0.65, 5.9, null], "600 K": [0.062, 0.62, 5.7, 34], "900 K": [0.057, 0.56, 5.2, 31]}}, "fermi_level_above_the_conduction_band_bottom_eV": {"300 K": [-0.05, 0.02, 0.17, null], "600 K": [-0.15, -0.03, 0.16, 0.49], "900 K": [-0.29, -0.1, 0.12, 0.45]}, "conductivity_mass_in_electron_masses": {"300 K": [0.43, 0.44, 0.47, null], "600 K": [0.45, 0.46, 0.49, 0.98], "900 K": [0.5, 0.5, 0.55, 1.1]}, "seebeck_mass_in_electron_masses": {"300 K": [0.42, 0.42, 0.43, null], "600 K": [0.43, 0.43, 0.44, 1.0], "900 K": [0.45, 0.46, 0.49, 0.88]}, "highest_power_factor_over_relaxation_time_1e10_W_per_m_K2_s": {"300 K": 3.7, "600 K": 10, "900 K": 15}, "doping_at_that_power_factor_per_cm3": {"300 K": 8e+20, "600 K": 1e+21, "900 K": 9e+20}, "seebeck_coefficient_at_that_power_factor_microvolt_per_K": {"300 K": -36, "600 K": -59, "900 K": -80}, "with_a_coefficient_of_at_least_100_microvolt_per_K": {"highest_power_factor_over_relaxation_time_1e10_W_per_m_K2_s": {"300 K": 2.7, "600 K": 7.2, "900 K": 14}, "doping_at_that_power_factor_per_cm3": {"300 K": 2e+19, "600 K": 7e+19, "900 K": 4e+20}, "seebeck_coefficient_at_that_power_factor_microvolt_per_K": {"300 K": -136, "600 K": -134, "900 K": -101}}, "gap_of_these_bands_eV": 5.06}, "ground_state": {"method": "r²SCAN", "program": "dft", "energy_above_hull_meV_per_atom": 0, "magnetic_order": "none"}, "notes_on_the_results": {"notes": ["The bands have a gap of 5.06 eV, against a gap of 5.05 eV without spin–orbit coupling.", "Within 0.3 eV of their bottom, the conduction bands have minima at Γ (one valley).", "A null Seebeck coefficient at one doping is where the Fermi level would lie over 0.5 eV beyond the gap, which wasn't calculated.", "The highest power factor is sought among the dopings of 10¹⁷ to 10²¹ per cm³ that give the coefficient the carriers' own sign, and leave the Fermi level within 0.5 eV of the gap. At 300 and 600 K it is still rising at one of those limits. At 300, 600 and 900 K its coefficient is under 100 μV/K in size, so the carriers' own conduction of heat would leave a poor thermoelectric."], "on_the_method": {"known_error": "In our only tests with gaps over 1 eV in r²SCAN, on three oxides and TiCoSb, whose gaps reach 2.2 eV, it fell short of all 14 measured coefficients, typically by a third."}}, "run_times": {"this_property": ["r²SCAN+SOC single point with band energies, 3 runs (18 atoms, 32 k-points): from 11 s (bands at 16 k-points) to 40 s (bands at 106 k-points) on 16 vCPUs (AMD EPYC), summing to 69 s.", "BoltzTraP2, band interpolation and Boltzmann transport (18 atoms, 15 bands, 108 irreducible k-points): 6 s on 4 vCPUs (Intel Xeon).", "BoltzTraP2, band interpolation and search for valleys (18 atoms, 15 bands, 108 irreducible k-points): 2 s on 4 vCPUs (Intel Xeon).", "Together these used 19 vCPU-minutes."]}}